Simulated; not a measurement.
{"step": "Ir(cyclo[CH2CHCHCHCHCH])(EtCp)* → Ir(EtCp)* + cyclo[CH2CHCHCHCHCH]*", "abbreviations": {"EtCp": "ethylcyclopentadienyl, C7H9"}, "face": "Ir(100)", "about": "Part of a network of reactions for the thermal atomic layer deposition of Ir on itself. The slab was cut from the crystal at rev-vdW-DF2's lattice (a = 3.859 Å), and is 7.7 Å thick, with its lowest 60% of atoms held. In rev-vdW-DF2 its surface energy is 22% above that of the lowest face that was tried, (111). In rev-vdW-DF2's tests of this slab with Cl, CO and an adatom, a finer k-mesh than the energies' moved an energy of adsorption by up to 0.009 eV (0.5%), a wider cell (where the site was the same) by 0.02 eV (0.9%), and more held layers by 0.06 eV (3.3%), where the percentages are of those energies' mean size. This face is as it was cut. A real clean Ir(100) takes on a denser, nearly hexagonal top layer, which many adsorbates undo, and which wasn't calculated.", "method": "Plane-wave PAW DFT in our DFT code. rev-vdW-DF2 made the structures and vibrations, from starts that learned potentials proposed, and r²SCAN+rVV10, optB88-vdW and RPBE are single points on those structures. optB88-vdW is close kin to rev-vdW-DF2, so their agreement shows little, and RPBE has no dispersion, so it binds large fragments too weakly. A star marks what is adsorbed. Each fragment is alone in its cell on a clean face, where a film that grows is crowded and rough. Energies are electronic, with no zero-point energy unless they say so. The slab is Ir125, with its lowest 75 atoms held, in a cell of 1.86 nm² by 25 Å, with a dipole correction. Its k-mesh is 2×2 shifted for structures and 3×3 shifted for energies, which are extrapolated from a Gaussian smearing of 0.2 eV. Each energy had a search for lower electronic states. rev-vdW-DF2's also tested for a magnet, and the other methods have spin only where it found one. Wavenumbers are with the slab held still, so by the reduced mass the stretch of a bond to one of its atoms is too low, by up to about half where that atom is much the lighter. Reactants and products are each at their lowest found, and apart, from runs that aren't among those timed here. Atoms count as bonded within 1.22 times the sum of their covalent radii plus 0.1 Å, and hollows of different stacking aren't told apart.", "search": "The learned potential PET-MAD began 32 scans, and refined the lowest, which it also tried at 24 other places. Another learned potential climbed from 32 copies of the lowest tops. DFT tried 4 of the lowest paths, and a lower one may exist. Moves between sites and conformers are taken to be faster than the step. One calculator jumped between all these structures, which is the likely cause of any warning on its trajectory's energy.", "known_errors": ["Against 15 barriers of small molecules on Ru, Rh, Ir and NiAl, derived from measurements (three are those of functionals that match molecular beams, one of them RPBE), the mean absolute error was 0.41 eV (46% of the mean size) in rev-vdW-DF2, 0.50 (55%) in r²SCAN+rVV10, 0.35 (39%) in optB88-vdW and 0.16 (18%) in RPBE. On average rev-vdW-DF2 put the 7 from the gas 0.56 eV (77%) too low, the 5 splittings on the surface 0.29 eV (31%) too low and the 3 recombinations 0.28 eV (22%) too high. In rev-vdW-DF2, 29 differences between them of over 0.2 eV (0.87 on average) were 58% off, and 86% had the right sign. So rev-vdW-DF2 missed our pass mark (0.2 eV and 25%, with differences under 50% off and 85% right in sign). RPBE met it. Trends between faces are barely tested. No measured case had a halogen, a precursor or a large ligand, or was on Mo or a silicide.", "In all 26 whole reactions that were checked against tabulated enthalpies (of metal halides, carbonyls and RuO₄), all four methods put the way from the gaseous precursor to the film too far uphill, by a mean 1.6 to 1.9 eV a molecule (47% to 57% of the mean size). Their spread doesn't show this error, and how it's shared among the steps is unknown.", "A random 162 steps were searched again on PET-MAD alone, about three times as hard and from another seed. In rev-vdW-DF2 its top was over 0.1 eV lower (about 14% of a typical barrier) in 24, and that much higher in 11. Only 10 of the lower ones were converged saddles that lead to the products, and those were at most 0.5 eV lower.", "As a test of the program alone, VASP made r²SCAN+rVV10 single points on the same structures for 1099 steps of smaller fragments without spin. Its barriers differed from our DFT code's by a mean 0.004 eV (0.6% of their mean size), and by at most 0.03."], "outcome": "The top is a saddle that was converged on DFT's forces, with a negative curvature along its mode. DFT relaxations from its two sides gave the structures before and after it. Those could stop at 0.05 eV/Å, so either may be a shelf and no true minimum.", "top_above_the_reactants_eV": {"rev-vdW-DF2": 0.81, "r²SCAN+rVV10": 0.8, "optB88-vdW": 0.87, "RPBE": 0.98, "range": "0.18 eV, 21% of their mean size (0.07 eV without RPBE)"}, "reaction_energy_eV": {"rev-vdW-DF2": -1.2, "r²SCAN+rVV10": -1.27, "optB88-vdW": -1.28, "RPBE": -1.8, "range": "0.60 eV, 43% of their mean size (0.08 eV without RPBE)", "signs": "agree"}, "rates": {"about": "By transition-state theory, at kT/h over the highest in free energy of the top and the two sides, with no tunnelling, diffusion or count of equivalent paths. Where two fragments meet, a constant is per site, and is to be multiplied by both coverages. The adsorbate's atoms vibrate harmonically on a rigid slab, with imaginary modes and those under 50 cm⁻¹ raised to that, which understates the entropy of what is loosely bound.", "°C": [200, 300, 400], "forward": {"rev-vdW-DF2_zero_point_change_to_the_top_eV": -0.1, "rev-vdW-DF2_prefactor_over_the_top_at_300_°C_per_s": "4.1e+12", "log10_rate_constant_per_s": {"rev-vdW-DF2": [5.1, 6.4, 7.4], "r²SCAN+rVV10": [5.2, 6.5, 7.5], "optB88-vdW": [4.4, 5.9, 6.9], "RPBE": [3.2, 4.9, 6.1], "range": [2.0, 1.6, 1.4], "range_without_RPBE": [0.8, 0.6, 0.6]}}, "backward": {"rev-vdW-DF2_zero_point_change_to_the_top_eV": -0.18, "rev-vdW-DF2_prefactor_over_the_top_at_300_°C_per_s": "3.9e+11", "log10_rate_constant_per_s": {"rev-vdW-DF2": [-7.9, -4.5, -2.1], "r²SCAN+rVV10": [-8.5, -4.9, -2.4], "optB88-vdW": [-9.4, -5.7, -3.1], "RPBE": [-16.1, -11.2, -7.8], "range": [8.2, 6.7, 5.7], "range_without_RPBE": [1.5, 1.2, 1.0]}}}, "in_rev-vdW-DF2": {"apart": {"Ir(cyclo[CH2CHCHCHCHCH])(EtCp)*": "Ir to 4 Ir; C to 1 Ir (×7)", "Ir(EtCp)*": "Ir to 4 Ir", "cyclo[CH2CHCHCHCHCH]*": "C to 1 Ir (×5)"}, "along_the_path": {"before": {"eV_against_the_top_on_the_structures_mesh": -0.73, "parting_Ir1–C27_Å": 2.12, "bonded": "Ir to 4 Ir; C to 1 Ir (×8)"}, "top": {"eV_against_the_top_on_the_structures_mesh": 0.0, "parting_Ir1–C27_Å": 2.98, "bonded": "Ir to 4 Ir; C to 1 Ir (×6); C to 2 Ir (×2)"}, "after": {"eV_against_the_top_on_the_structures_mesh": -1.41, "parting_Ir1–C27_Å": 4.4, "bonded": "Ir to 4 Ir; C to 1 Ir (×9)"}}, "at_the_top": {"bonds_to_the_slab_Å": {"Ir1–Ir(s)": [2.48, 2.5, 2.64, 2.65], "C9–Ir(s)": [2.25], "C10–Ir(s)": [2.12], "C12–Ir(s)": [2.13], "C14–Ir(s)": [2.21], "C18–Ir(s)": [2.27, 2.49], "C20–Ir(s)": [2.26, 2.46], "C22–Ir(s)": [2.11], "C29–Ir(s)": [2.17]}, "own_bonds_Å": {"C2–C6": 1.53, "C6–C9": 1.52, "C9–C10": 1.5, "C10–C12": 1.5, "C12–C14": 1.5, "Ir1–C16": 2.04, "C9–C16": 1.51, "C14–C16": 1.5, "C18–C20": 1.48, "C20–C22": 1.46, "C22–C24": 1.51, "C24–C27": 1.5, "C18–C29": 1.47, "C27–C29": 1.42}, "bader_charge_e": -0.38, "bader_charges_e": {"Ir1": 0.04, "C2": 0.03, "C6": 0.05, "C9": -0.07, "C10": -0.1, "C12": -0.1, "C14": -0.09, "C16": -0.13, "C18": -0.15, "C20": -0.15, "C22": -0.07, "C24": 0.05, "C27": -0.06, "C29": -0.08}, "work_function_eV": {"clean": 5.81, "with_it": 4.49}, "d_band_centre_of_the_bonded_atoms_when_clean_eV": -2.03, "largest_move_of_a_slab_atom_Å": 0.22, "wavenumbers_cm-1": "113i 79 84 95 107 115 134 145 176 178 195 205 228 246 251 274 343 380 401 434 475 487 497 514 535 550 585 631 666 728 762 764 792 804 817 818 828 857 865 889 890 909 910 919 928 938 945 985 987 1009 1020 1033 1078 1088 1116 1135 1144 1168 1206 1228 1237 1262 1265 1273 1290 1304 1333 1350 1354 1361 1401 1416 1445 1447 2684 2801 2835 2848 2853 2892 2943 2952 2968 2982 3003 3013 3023 3036 3039 3052", "structure_Å": "Ir1 0.00 0.00 1.68; C2 -2.84 2.44 4.50; H3 -2.29 1.68 5.06; H4 -2.70 3.40 5.01; H5 -3.91 2.19 4.55; C6 -2.35 2.54 3.04; H7 -2.90 3.35 2.53; H8 -1.29 2.82 3.02; C9 -2.55 1.25 2.26; C10 -3.97 0.80 2.02; H11 -4.75 1.29 2.61; C12 -3.98 -0.71 2.01; H13 -4.75 -1.20 2.62; C14 -2.56 -1.16 2.19; H15 -2.41 -2.12 2.69; C16 -1.78 0.03 2.69; H17 -1.46 0.00 3.75; C18 5.07 -0.73 1.86; H19 6.00 -1.22 2.20; C20 5.08 0.75 1.83; H21 6.06 1.24 2.09; C22 3.88 1.49 2.23; H23 4.06 2.51 2.57; C24 2.82 0.76 3.02; H25 1.86 1.30 2.94; H26 3.10 0.83 4.10; C27 2.70 -0.70 2.72; H28 1.94 -1.27 3.26; C29 3.84 -1.42 2.28; H30 3.92 -2.47 2.56; Ir(s) -1.67 -1.39 0.18; Ir(s) -1.66 1.43 0.20; Ir(s) 1.15 -1.45 0.02; Ir(s) 1.13 1.47 0.02; Ir(s) -4.34 1.38 0.01; Ir(s) -4.35 -1.33 0.01; Ir(s) 3.81 -1.41 0.10; Ir(s) 6.61 -1.38 0.02; Ir(s) 3.79 1.45 0.12; Ir(s) 6.61 1.41 0.03"}}, "notes": ["Whatever has over nine atoms other than H is in a wider cell than the rest. Each energy is taken against its own cell's clean slab."], "doubts": ["Some of these results are doubtful; see the notes after them."], "notes_on_the_results": {"doubts": ["Ir(cyclo[CH2CHCHCHCHCH])(EtCp)* has a ring that lies on the slab, and holds its Ir by only one carbon, so it's well on the way to splitting."]}, "run_times": ["a search for a fragment's poses with the learned potential PET-MAD (155 atoms): 1,883 s on 16 vCPUs (AMD EPYC).", "a search for a step's saddles with the learned potential PET-MAD (155 atoms): 3,744 s on 16 vCPUs (AMD EPYC).", "rev-vdW-DF2 search for a saddle and its ends in our DFT code, with the learned potential PET-MAD choosing the steps, 2 runs (155 atoms): 2,020 to 3,459 s each on 16 vCPUs (AMD EPYC).", "rev-vdW-DF2 relaxation of a slab in our DFT code (125 atoms): 186 s on 16 vCPUs (Intel Xeon).", "a run of our DFT code that needed more memory, 2 runs (125 to 155 atoms): 365 to 450 s each on 16 vCPUs (Intel Xeon).", "rev-vdW-DF2 single point on a slab in our DFT code, with a search for lower electronic states, 2 runs (125 to 155 atoms): 763 to 863 s each on 32 vCPUs (AMD EPYC, Intel Xeon).", "r²SCAN+rVV10 single point on a slab in our DFT code, with a search for lower electronic states, 2 runs (125 to 155 atoms): 405 to 641 s each on 16 vCPUs (AMD EPYC).", "optB88-vdW single point on a slab in our DFT code, with a search for lower electronic states, 2 runs (125 to 155 atoms): 155 to 353 s each on 16 vCPUs (AMD EPYC, Intel Xeon).", "RPBE single point on a slab in our DFT code, with a search for lower electronic states, 2 runs (125 to 155 atoms): 176 to 231 s each on 16 vCPUs (AMD EPYC, Intel Xeon).", "rev-vdW-DF2 single point on a slab in our DFT code, with a search for lower electronic states (125 atoms): 291 s on 16 vCPUs (Intel Xeon).", "searches for saddles and their ends with a learned potential, and not DFT (155 atoms): 32 s on one shared H100.", "rev-vdW-DF2 force constants of an adsorbate by finite differences in our DFT code, 5 runs (155 atoms): 1,646 to 3,010 s each on 16 vCPUs (AMD EPYC, Intel Xeon)."]}